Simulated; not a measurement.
{"formula": "ScFe4Ga8", "space_group": "I4/mmm", "property": "orbital make-up of the electronic states", "method": {"name": "r²SCAN, with Löwdin's projections of the states", "program": "our DFT code", "known_error": "In our tests on 61 crystals, our DFT code and VASP agreed within 0.05 eV on a centre and 1 point on a share nine times in ten, but another choice of orbitals often changes a share by 10 to 60% of itself, and typically moves a centre by 0.1 eV, or by 0.3 for an early metal's d and 0.7 for a metal's p."}, "notes": ["Our DFT code projects the states on free atoms' orbitals, made orthogonal by Löwdin's method, and our own script averages over energy, so counts and shares are approximate.", "A shell's centre is the mean energy of the middle 80% of its filled states, over all its element's atoms, and its marks are the means around their 10% and 90% points. Its count includes its share of the bonds, so a formally empty shell has one too.", "Energies are from the Fermi level, and states are counted down to −12 eV, or −17 for Sc 3d, Ga 4s and Ga 4p. A shell may have gaps between its marks, so its centre is a mean and needn't be a level. Weight in a distant band can pull a mark far out, and the centre too.", "Densities of states are of both spins, and are converged to about 5%, except beside narrow peaks and in dips. Those at the Fermi level are averaged over about 0.1 eV, so beside a steep edge they take in its tail.", "The rest of the states lies in shells that aren't named, such as most elements' outer s, or in no orbital, as between the atoms. Most metals' empty p shells aren't projected on, so their neighbours' counts and shares take in part of that weight.", "The d shell of Sc is wide enough to take in part of the neighbours' states, so its weight in the filled states and at the Fermi level can be too high.", "The remaining notes are on the crystal's structure and ground state.", "r²SCAN puts the magnetic metals Cr, Fe and Co too low in energy beside many of their compounds, so one that has been made can seem unstable, most of all where that element is among its competing phases.", "r²SCAN can give a metal moments that are too large, or that the real one lacks, and can choose the wrong order."], "values": {"filled_shells": {"Sc 3d": {"electrons_per_atom": 1.9, "centre_eV": -2.16, "lower_mark_eV": -6.5, "upper_mark_eV": -0.3}, "Fe 3d": {"electrons_per_atom": 6.9, "centre_eV": -2.56, "lower_mark_eV": -4.6, "upper_mark_eV": -0.8}, "Ga 4s": {"electrons_per_atom": 1.1, "centre_eV": -7.18, "lower_mark_eV": -10.8, "upper_mark_eV": -2.7}, "Ga 4p": {"electrons_per_atom": 2.3, "centre_eV": -4.32, "lower_mark_eV": -9.2, "upper_mark_eV": -1.2}}, "states_at_the_fermi_level_per_eV_per_atom": 0.46, "mean_states_per_eV_per_atom_in_ranges_from_the_fermi_level": {"−1.5 to 0 eV": 0.53, "−0.3 to 0 eV": 0.48, "0 to 0.3 eV": 0.49, "0 to 1.5 eV": 0.58}, "shares_at_the_fermi_level_percent": {"Fe 3d": 58, "Ga 4p": 21, "Sc 3d": 12, "Ga 4s": 5, "the rest": 5}, "states_at_the_fermi_level_per_eV_per_atom_of_its_element": {"Sc 3d": 0.72, "Fe 3d": 0.88, "Ga 4s": 0.035, "Ga 4p": 0.16}}, "structure": {"cell": {"a": 8.594, "c": 5.073}, "sites": [["Sc", "2a", 0, 0, 0], ["Fe", "8f", 0.25, 0.25, 0.25], ["Ga", "8i", 0.3303, 0, 0], ["Ga", "8j", 0.277, 0.5, 0]], "relaxed_in": "r²SCAN", "starting_structure": "a calculated one from the Alexandria database"}, "ground_state": {"method": "r²SCAN", "program": "our DFT code", "energy_above_hull_meV_per_atom": 38, "magnetic_order": "ferromagnetic"}, "notes_on_the_results": {"notes": ["Within 1.5 eV of the Fermi level the density of states, per eV and atom and averaged over about 0.1 eV, is highest (0.92) at +1.40 eV. Within 1.5 eV of the Fermi level it is lowest (0.37) at −0.50 eV."]}, "run_times": {"this_property": ["Our DFT code, r²SCAN single point with density of states (13 atoms, 8×8×8 k-mesh, 15×15×15 k-mesh for the density of states, spin-polarised): 87 s on 16 vCPUs (AMD EPYC)."]}}